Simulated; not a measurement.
{"formula": "SrBe2(PO4)2", "space_group": "P2_1/c", "property": "effective masses", "method": {"name": "r²SCAN without spin–orbit coupling or phonons, as the bare bands' conductivity masses, averaged over each edge's carriers at 300 K", "program": "The DFT code and BoltzTraP2 26.3.1", "known_error": "We have no test on bands as narrow as its holes', whose masses depend strongly on the functional, and whose real carriers often hop as small polarons, while in our tests the electrons' masses of 12 semiconductors were 8% off HSE06's."}, "notes": ["A carrier's mass is the harmonic mean over directions.", "The distance to the next band is the least at one k-point, among the states within 0.1 eV of the edge.", "A density-of-states mass gives the effective density of states at 300 K, and can lie under the conductivity mass where a band isn't parabolic.", "Coordinates of k are in the reciprocal axes of the conventional cell.", "The remaining notes are on the crystal's structure and ground state.", "The gap in r²SCAN is typically 20 to 30% too narrow, by our tests."], "values": {"electron_mass_mₑ": 0.54, "electron_masses_by_direction_mₑ": {"at 15° from the normal to the ab plane": 0.51, "along b": 0.54, "at 15° from a": 0.55}, "electron_density_of_states_mass_mₑ": 0.53, "effective_density_of_conduction_states_at_300_K_per_cm3": 9.6e+18, "conduction_bottom_at": "Γ", "distance_to_the_next_conduction_band_eV": 1.3, "hole_mass_mₑ": 25, "hole_masses_by_direction_mₑ": {"at 11° from [10−1]": 16, "along b": 32, "at 8° from [101]": 34}, "hole_density_of_states_mass_mₑ": 21, "effective_density_of_valence_states_at_300_K_per_cm3": 2.4e+21, "valence_top_at": "near k = (0.5, 0.33, 0)", "distance_to_the_next_valence_band_eV": 0.0}, "structure": {"cell": {"a": 8, "b": 8.994, "c": 8.414, "beta": 90.13}, "sites": [["Sr", "4e", 0.2443, 0.0877, 0.3906], ["Be", "4e", 0.071, 0.081, 0.7726], ["Be", "4e", 0.4264, 0.693, 0.4366], ["P", "4e", 0.0637, 0.6953, 0.4335], ["P", "4e", 0.4378, 0.0857, 0.7684], ["O", "4e", 0.0095, 0.5879, 0.2997], ["O", "4e", 0.0492, 0.6426, 0.8719], ["O", "4e", 0.0626, 0.1812, 0.9296], ["O", "4e", 0.2392, 0.6617, 0.4914], ["O", "4e", 0.2592, 0.0934, 0.6986], ["O", "4e", 0.4436, 0.1867, 0.9139], ["O", "4e", 0.4438, 0.6385, 0.8649], ["O", "4e", 0.494, 0.5731, 0.3054]], "relaxed_in": "r²SCAN", "starting_structure": "a calculated one from the Materials Project"}, "ground_state": {"method": "r²SCAN", "program": "dft", "energy_above_hull_meV_per_atom": 0, "magnetic_order": "none"}, "notes_on_the_results": {"notes": ["The valence band comes within 0.02 eV of its top at Γ too."]}, "run_times": {"this_property": ["r²SCAN single point with band energies, 6 runs (52 atoms, 3×3×3 k-mesh): from 10 s (bands at 1 k-point) to 86 s (bands at 320 k-points) on 16 vCPUs (AMD EPYC), summing to 4.7 min.", "BoltzTraP2, band interpolation and Boltzmann transport (52 atoms, 10 bands, 283 irreducible k-points): 5 s on 4 vCPUs (AMD EPYC).", "Together these used 76 vCPU-minutes."]}}